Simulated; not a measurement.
{"formula": "Ag3UCl8", "space_group": "C222", "property": "magnetic ordering temperature, exchange couplings and magnons", "method": {"name": "r²SCAN+U (U = 1 eV on uranium) fit to collinear orders' energies, with a classical Monte Carlo", "program": "The DFT code and UppASD 6.0.2", "known_error": "Our tests had too few crystals with such spins to give its error."}, "notes": ["These values belong to the calculated collinear order, which may well not be the real one, and another order would have others.", "The couplings are from the energies of collinear orders, with the relaxed crystal held. 10 runs were made, in cells of up to 24 atoms. The k-meshes have 16 to 27 points.", "The Curie–Weiss temperature is much rougher than an ordering temperature, and can have the wrong sign where couplings compete.", "With the same couplings, quantum spins S would have mean-field and Curie–Weiss temperatures (S + 1)/S times as large as these classical ones.", "With a U the couplings and magnons may still be too strong. Classical spins order too low, which can hide that in the temperature.", "The remaining notes are on the crystal's structure and ground state.", "The ground state's moments on uranium are the spins alone, without the orbital moments that spin–orbit coupling brings. The real moments on uranium, and their order, may be quite different, or they may vanish.", "In our tests on UO₂, CeO₂ and CeF₃, the gap in r²SCAN+U was about 1 to 3 eV too narrow (against the measured gaps in Chen and Kaltsoyannis, J. Phys. Chem. C 126, 11426, 2022; Lukens et al., Chemical Science, 2023; and Itoh et al., Journal of Luminescence, 2009).", "With spin–orbit coupling a gap in r²SCAN+U is usually too narrow, so it needn't be nearer the real one than the gap without.", "r²SCAN+U can choose the wrong magnetic order, or give one to a crystal that really has none."], "caution": "Some of these results are doubtful; see the notes after them.", "values": {"neel_temperature_K": null}, "structure": {"cell": {"a": 9.094, "b": 8.599, "c": 8.786}, "sites": [["Ag", "2a", 0, 0, 0], ["Ag", "4k", 0.25, 0.25, 0.8763], ["U", "2d", 0, 0, 0.5], ["Cl", "4g", 0, 0.284, 0], ["Cl", "4h", 0, 0.2884, 0.5], ["Cl", "8l", 0.2004, -0.0027, 0.7073]], "relaxed_in": "r²SCAN+U (U = 1 eV on uranium)", "starting_structure": "a calculated one from the Alexandria database"}, "ground_state": {"method": "r²SCAN+U", "program": "dft", "energy_above_hull_meV_per_atom": 46, "magnetic_order": "antiferromagnetic", "kind_of_order_is_decided_in_this_method": false}, "notes_on_the_results": {"notes": ["Because of the f moments of U, none of the figures below is given as a value.", "They are fitted to E = −Σ J e·e over pairs of unit vectors, so a positive J favours parallel spins. There are 3 couplings, out to 8.8 Å, which take in those of longer bonds. Of the couplings, 1 is too small to tell from none, and taken as none. The fit misses the energies by 0.02 meV per spin, where those energies span 0.43 meV per spin. So large a misfit could hide weak couplings that matter, so the results are rough. The spins are U 1.0 μB, by the orders' net moments. Spin–orbit coupling is left out, and the functional describes the f moments of U badly, so what follows may be far from the truth.", "The chief couplings in meV, each with the first atom's number of such neighbours and how their spins lie: U–U −0.02 (4 at 6.26 Å, half opposed), −0.18 (2 at 8.60 Å, opposed).", "All of one atom's couplings add up to: U +0.36 meV. In such a sum each counts as positive where it favours this order. In the model, parallel spins lie 0.40 meV per spin above this order, with the structure held.", "In the model this order is stable against every small turn, so no spiral, canting or other order lies lower.", "In a classical Monte Carlo (UppASD) it orders at 0.11 K, against 1.4 K in mean field. In two directions or three the order has next to no stiffness against a slow twist, since its couplings are weak there, or cancel. The Monte Carlo's figure then rests on what little holds the order together, and on the shape of the sample that was simulated, so it isn't given as a value. Whether and where the real crystal orders would also depend on quantum fluctuations and on the anisotropy, which is left out. The Curie–Weiss temperature is −1.7 K for these classical spins.", "Magnons, by UppASD's linear spin-wave theory without anisotropy: their band is 0.80 meV wide, and long waves travel at 0.98 km/s in the fastest direction. The long waves' speed in the slowest direction couldn't be settled. But the long waves depend too much on distant couplings for that to be given as a value.", "The remaining notes are on the crystal's structure and ground state.", "The magnetic order is undecided, since the lowest states are too close to rank with confidence."]}, "run_times": {"this_property": ["r²SCAN+U single point, 6 runs (24 atoms, spin-polarised): from 27 s to 1.7 min (both of those: 16 k-points) on 16 vCPUs (Intel Xeon), summing to 5.3 min.", "r²SCAN+U single point, 4 runs (24 atoms, 16 k-points, spin-polarised): 2.6 to 4.2 min each on 4 vCPUs (Intel Xeon), summing to 15 min.", "UppASD, classical Heisenberg Monte Carlo temperature scan with the model's ground state and spin waves (2 spins and 6 couplings per cell, supercells of some thousands of spins): 32 s on 16 vCPUs (AMD EPYC).", "Together these used 2.5 vCPU-hours."]}}